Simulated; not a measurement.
{"formula": "MnPd3Pt4", "space_group": "I4/mmm", "property": "magnetic moments under pressure", "method": {"name": "r²SCAN, from cells of slightly less and more volume with the shape and atoms relaxed, at 0 K", "program": "dft", "known_error": "In our tests of r²SCAN on three strongly magnetic metals, the net moment's fall with pressure was within 12% of the measured one in two of them, but three times too small in YFe₂, and in 29 crystals whose d ln m/d ln V was 1 or more, another meta-GGA found no magnetic order in half, and typically differed by a factor of two in the rest."}, "notes": ["The values leave out spin–orbit coupling.", "The remaining notes are on the crystal's structure and ground state.", "r²SCAN can give a metal moments that are too large, or that the real one lacks, and can choose the wrong order."], "values": {"log_moment_slope_with_log_volume": 0.99, "hydrostatic_bulk_modulus_GPa": 212}, "structure": {"cell": {"a": 3.891, "c": 15.857}, "sites": [["Mn", "2a", 0, 0, 0], ["Pd", "2b", 0, 0, 0.5], ["Pd", "4e", 0, 0, 0.2526], ["Pt", "8g", 0, 0.5, 0.1227]], "relaxed_in": "r²SCAN", "starting_structure": "a calculated one from the Alexandria database"}, "ground_state": {"method": "r²SCAN", "program": "dft", "energy_above_hull_meV_per_atom": 7, "magnetic_order": "ferromagnetic"}, "notes_on_the_results": {"notes": ["With 2% less and more volume (steps of 0.02 in ln V), and the shape and atoms relaxed, in the same magnetic order, the pressure changes by +4.47 and −4.01 GPa, which is a bulk modulus of 212 GPa. Each 1% of volume changes a by 0.30% and c by 0.41%.", "The integral of the spin density's size, which is 0.80 μB per atom, changes by −2.06% when squeezed and by +1.91% when stretched, so d ln m/d ln V is 0.99. The net moment changes by −0.125 and +0.116 μB per formula unit."]}, "run_times": {"this_property": ["r²SCAN relaxation in a fixed cell, 7 runs (8 atoms, 800 k-points, spin-polarised): from 13 s (2 steps) to 19 s (3 steps) on 16 vCPUs (AMD EPYC), summing to 1.8 min."]}}